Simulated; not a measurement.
{"formula": "Ni13In9", "space_group": "C2/m", "property": "electric field gradients and quadrupole couplings", "method": {"name": "r²SCAN", "program": "our DFT code", "known_error": "In our tests on 74 crystals, 83 quadrupole couplings of various elements lay typically 10% from the measured ones, and within 25% four times in five, though small ones can be far off."}, "notes": ["The gradients are for atoms at rest. Vzz is the tensor's principal value of largest size. A coupling is the size of eQVzz/h, for the isotope's tabulated quadrupole moment Q (Stone, IAEA, INDC(NDS)-0833, 2021). A site's number counts its element's sites in the structure's order.", "Spin–orbit coupling is left out, which can move the gradients at and beside In. In our tests it moved some heavy elements' by next to nothing, and Bi's in Bi₂Se₃ by over half."], "caution": "Some of these results are doubtful; see the notes after them.", "structure": {"cell": {"a": 10.401, "b": 8.354, "c": 8.999, "beta": 125.36}, "sites": [["Ni", "2a", 0, 0, 0], ["Ni", "4f", 0.25, 0.25, 0.5], ["Ni", "4h", 0, 0.264, 0.5], ["Ni", "4i", 0.2601, 0, 0.0199], ["Ni", "4i", 0.4528, 0, 0.6764], ["Ni", "8j", 0.1946, 0.2579, 0.1595], ["In", "2b", 0, 0.5, 0], ["In", "4i", 0.1753, 0, 0.6177], ["In", "4i", 0.2903, 0, 0.3342], ["In", "8j", 0.0414, 0.2115, 0.8097]], "relaxed_in": "r²SCAN", "starting_structure": "a calculated one from the Materials Project"}, "values": {"sites": {"Ni1": {"Vzz_1e21_V_per_m2": 2.52, "asymmetry": 0.46, "isotope": "61Ni", "quadrupole_coupling_size_MHz": 9.86, "highest_NQR_line_MHz": 5.1}, "Ni2": {"Vzz_1e21_V_per_m2": 2.06, "asymmetry": 1.0, "isotope": "61Ni", "quadrupole_coupling_size_MHz": 8.05, "highest_NQR_line_MHz": 4.64}, "Ni3": {"Vzz_1e21_V_per_m2": -2.42, "asymmetry": 0.31, "isotope": "61Ni", "quadrupole_coupling_size_MHz": 9.49, "highest_NQR_line_MHz": 4.82}, "Ni4": {"Vzz_1e21_V_per_m2": -1.5, "asymmetry": 0.17, "isotope": "61Ni", "quadrupole_coupling_size_MHz": 5.87, "highest_NQR_line_MHz": 2.95}, "Ni5": {"Vzz_1e21_V_per_m2": 2.03, "asymmetry": 0.21, "isotope": "61Ni", "quadrupole_coupling_size_MHz": 7.93, "highest_NQR_line_MHz": 3.99}, "Ni6": {"Vzz_1e21_V_per_m2": 1.99, "asymmetry": 0.37, "isotope": "61Ni", "quadrupole_coupling_size_MHz": 7.81, "highest_NQR_line_MHz": 3.99}, "In1": {"Vzz_1e21_V_per_m2": -11.3, "asymmetry": 0.03, "Vzz_axis": "along a (towards a neighbouring Ni)", "isotope": "115In", "quadrupole_coupling_size_MHz": 211, "highest_NQR_line_MHz": 35.2}, "In2": {"Vzz_1e21_V_per_m2": -15.5, "asymmetry": 0.64, "Vzz_axis": "along b", "isotope": "115In", "quadrupole_coupling_size_MHz": 289, "highest_NQR_line_MHz": 46.6}, "In3": {"Vzz_1e21_V_per_m2": 15.1, "asymmetry": 0.1, "Vzz_axis": "along a (towards a neighbouring Ni)", "isotope": "115In", "quadrupole_coupling_size_MHz": 281, "highest_NQR_line_MHz": 46.9}, "In4": {"Vzz_1e21_V_per_m2": 13.6, "asymmetry": 0.9, "Vzz_axis": "at 74° to its shortest bond (to Ni)", "isotope": "115In", "quadrupole_coupling_size_MHz": 254, "highest_NQR_line_MHz": 39.5}}}, "ground_state": {"method": "r²SCAN", "program": "our DFT code", "energy_above_hull_meV_per_atom": 56, "magnetic_order": "none"}, "notes_on_the_results": {"notes": ["By Löwdin's projections, In2's p orbital along the axis of Vzz holds 0.94 electrons, and the two across it 0.71 each on average; In3's p orbital along the axis of Vzz holds 0.70 electrons, and the two across it 0.89 each on average; In4's p orbital along the axis of Vzz holds 0.68 electrons, and the two across it 0.86 each on average. These counts move charge from anions to cations, so they compare only between sites with like neighbours, and to about 0.03 electron. In our tests such counts followed large changes of a gradient, but not always those of about 10%.", "The gradient at Ni1, Ni2, Ni3, Ni4, Ni5 and Ni6 is less sure than the known error says. In our repeats of gradients over 0.3 × 10²¹ V/m² that passed our other checks, our DFT code's and VASP's sizes differed by over a quarter at 17 of 48 sites of Ni and 12 of 44 of Ir, against 4% of all others.", "At Ni1, Ni2, Ni3, Ni4, Ni5 and Ni6, a coarser mesh of k-points may change the gradient by up to a quarter, or by 0.04 × 10²¹ V/m² where it is small.", "Where the asymmetry is near 1, Vzz's sign and axis say little."]}, "run_times": {"this_property": ["Our DFT code, r²SCAN single point with electric field gradients, 2 runs (22 atoms): 47 s (288 k-points) and 1.8 min (576 k-points) on 16 vCPUs (AMD EPYC).", "Our DFT code, r²SCAN single point (22 atoms, 288 k-points): 75 s on 16 vCPUs (AMD EPYC).", "Together these used 62 vCPU-minutes."]}}